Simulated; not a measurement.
{"formula": "Zn4O(AsO4)2", "space_group": "P2_1/c", "property": "point defect", "of": {"defect": "Mo on As's site", "site": ["As", "4e", 0.3431, 0.5048, 0.7348]}, "method": {"name": "r²SCAN supercell at one k-point, searched from several starting structures in PBEsol, relaxed in VASP, given its energies by single points in our DFT code, corrected for its size, and set against HSE06's band edges", "program": "VASP 6.6.1 for the supercells' structures, with our DFT code for their energies, our DFT code for the band edges and the permittivity, and pydefect 0.10.1 for the correction", "known_error": "Twenty donors' levels were 0.15 eV from measured ones on average, but the seven deeper than 0.1 eV were 0.4 off and the worst 1.4; formation energies were 0.5 eV off for Schottky and Frenkel pairs, nearly all in halides, and a like calculation of neutral oxygen vacancies was 0.8 eV off. All those tests but the oxygen vacancies' had VASP's energies for the supercells, and not our DFT code's. The cells weren't relaxed again in our DFT code, which would usually change the energies only slightly. A capture's relaxation and emission peak are more sensitive to that."}, "notes": ["Charges from +1 to −1 were calculated, in a supercell of 120 atoms whose images lie 10.4 Å apart. There, at one mean-value k-point, away from Γ, VASP relaxed twelve defect structures with PBEsol, and then, with r²SCAN, the best at each charge that the defect held. A relaxation stops, often at its first step in the second functional, once it is predicted to gain under 4 meV more in the first or 8 meV in the second, and that gain is counted. One that runs out of steps may have up to 50 meV left. The size correction (after Kumagai and Oba) uses a static permittivity of 8.8 to 14.5 by axis. Of two sites it is on the one that is lowest at a charge of +1, by 0.04 eV in PBEsol. Its other charges were started only there, and on another site its levels may differ.", "The remaining notes are on the crystal's structure and ground state.", "The gap of an oxide of Zn, Cd, In or tetravalent Sn in r²SCAN is often half the real one."], "caution": "Some of these results are doubtful; see the notes after them.", "structure": {"cell": {"a": 9.798, "b": 8.184, "c": 10.41, "beta": 120.9}, "sites": [["Zn", "4e", 0.0162, 0.1927, 0.0059], ["Zn", "4e", 0.295, 0.7428, 0.9578], ["Zn", "4e", 0.3457, 0.1816, 0.5226], ["Zn", "4e", 0.3986, 0.0207, 0.8453], ["As", "4e", 0.0013, 0.5166, 0.2146], ["As", "4e", 0.3431, 0.5048, 0.7348], ["O", "4e", 0.022, 0.0001, 0.1363], ["O", "4e", 0.055, 0.6572, 0.8867], ["O", "4e", 0.1053, 0.1709, 0.4043], ["O", "4e", 0.1931, 0.5725, 0.2838], ["O", "4e", 0.2604, 0.6631, 0.6154], ["O", "4e", 0.278, 0.1799, 0.1547], ["O", "4e", 0.3246, 0.5244, 0.8869], ["O", "4e", 0.4545, 0.0147, 0.6927], ["O", "4e", 0.4947, 0.1742, 0.0087]], "relaxed_in": "r²SCAN", "starting_structure": "a measured one from the Crystallography Open Database"}, "values": {"host_band_gap_eV": 3.8, "stable_charges": [1, 0], "further_charges_may_be_stable": true, "transition_levels": [{"charges": "+1/0", "above_valence_band_eV": 2.98, "below_conduction_band_eV": 0.82, "kind": "electron localised at the defect"}], "formation_energy_with_fermi_level_at_valence_band_top_eV": {"+1": -2.05, "0": 0.93, "-1": 4.92}, "formation_energy_with_fermi_level_in_mid_gap_eV": -0.15, "growth_for_these_energies": {"favours_the_defect": "most", "chemical_potentials_from_elements_at_0_K_eV": {"Mo": -3.82, "As": -1.02}, "in_equilibrium_with": ["solid Zn₇O₂(AsO₆)(AsO₄) (structure by analogy)", "solid Zn₃(AsO₄)₂ from the Materials Project", "solid Zn₃As₂O₆ from the Materials Project", "solid ZnMoO₄ from the Materials Project"]}, "unpaired_electrons": {"+1": 0, "0": 1}, "capture_of_a_carrier": {"charge_before": 0, "captures": "hole", "zero_phonon_line_eV": 2.98, "relaxation_energy_eV": 0.99, "mean_phonon_energy_meV": 71, "huang_rhys_factor": 14.1, "classical_barrier_to_nonradiative_capture_eV": 1.0, "emission_peak_if_radiative_eV": 1.99, "emission_width_at_300_K_eV": 0.67}}, "ground_state": {"method": "r²SCAN", "program": "our DFT code", "energy_above_hull_meV_per_atom": 0, "magnetic_order": "none"}, "notes_on_the_results": {"notes": ["Aligned by the mean electrostatic potential, HSE06's valence-band top lies 0.90 eV below r²SCAN's, and its conduction-band bottom 0.44 eV above r²SCAN's, whose gap is 2.46 eV with the supercell's settings. Unless it is said below, a deep level stays put while those edges move, so its depth changes by that edge's shift.", "The formation energies and levels are from single points in our DFT code with r²SCAN, at the same k-point, on the structures that VASP relaxed: the perfect cell's and the defect's at charges of +1, 0 and −1, and also as the trapped electron distorts it. The elements' energies are our DFT code's too, as the chemical potentials are. The structures, the spins, the orbitals that decide which states count and the relaxation that follows a capture are VASP's. So are r²SCAN's own gap and band edges above, and the energy by which the perfect crystal traps a carrier, which therefore compares only roughly with the energies here.", "At the level (+1/0) the electron is localised on a single Mo (one with 5 O neighbours). Its energy is taken from the orbital that it fills, in the distorted cell with that orbital empty, since r²SCAN would spread it out, and moves with the conduction-band bottom from r²SCAN to HSE06. It isn't known whether the defect can turn negative, since no starting structure put a second electron into the first one's distortion.", "At a charge of +1, it has 4 O at 1.76 to 1.82 Å, where As had 4 O at 1.68 to 1.72 Å. At a charge of 0 the defect has the localised electron. 68% of its orbital is on one Mo, with 22% in all on three O nearby. The Mo's 5 bonds to O, of 1.76 to 2.45 Å, change by between −0.10 and +0.09 Å.", "At a charge of −1 it or the atoms near it can rearrange, but the best such structure that was found misses being stable by 0.19 eV where it comes nearest: it has 5 O at 1.78 to 2.08 Å, where As had 4 O at 1.68 to 1.72 Å, and one O atom has moved 1.1 Å towards the defect's site.", "At a charge of 0 the defect can capture a hole from the valence-band top, which frees 2.98 eV. The atoms then move, by 2.9 amu^½ Å in mass-weighted distance, and give 0.99 eV to phonons, so the emission peaks at 1.99 eV. Of that relaxation, 0.32 eV is the correction for the cell's size, mostly for the ions' polarisation beyond it. The motion and its forces are only those within the cell. By the forces that set off that motion, the phonons' mean energy is 71 meV, and so the Huang–Rhys factor is 14. That makes the band 0.62 eV wide at half its height in the cold, and 0.67 eV at 300 K. The two states' parabolas cross 1.00 eV up, which is the classical barrier to capture without light. Any error in HSE06's gap passes into these energies. Stiff modes rule the phonons' mean energy, so the Huang–Rhys factor is a lower bound. This isn't the light of a transition within Mo's own d or f shells, which wasn't calculated. The hole is taken from its band's edge, though by this method it first traps itself in this crystal, by 0.85 eV, which would lower the zero-phonon line by as much. In our tests in GaN, this method's emission peaks were 0.15 to 0.9 eV too low.", "Where Mo has a partly filled d or f shell, its levels are less sure, since r²SCAN misplaces such a shell. At a charge of −1 the extra electrons spread widely from each of the search's usual starting structures that settled in PBEsol, whose conduction band lies too low. So four distorted starting structures were relaxed again at a k-point where that band lies 0.78 eV higher. The lowest structure that kept those electrons localised was relaxed in r²SCAN at the usual k-point, and kept them there too.", "O₂ is taken as no richer than at 1000 K and 1 bar, and all else is at 0 K. With the Fermi level less than 2.05 eV above the valence-band top its energy is below zero, so it would form until it had pushed the Fermi level back.", "Only the nearest neighbours are listed, so longer bonds may be left out. HSE06 often makes so wide a gap too narrow, by a few tenths of an eV or, in the widest, by over 2 eV, so levels may lie further from one edge or both than is given, and one just inside the true gap may be missed. The edges' error also passes into the formation energies of charged states, and of those with a shallow or localised carrier.", "Another form of this crystal is 1 meV per atom lower, so this one may be unstable to a distortion that this supercell can't hold."]}, "run_times": {"this_property": ["Our DFT code, r²SCAN single point (60 atoms, 16 k-points): 12 s on 16 vCPUs (AMD EPYC).", "Our DFT code, HSE06 single point with band energies (60 atoms, 20 k-points, bands at 1 k-point): 49 min on 32 vCPUs (AMD EPYC).", "Our DFT code, r²SCAN single point with band energies (60 atoms, 36 k-points, bands at 4 k-points): 19 s on 16 vCPUs (AMD EPYC).", "Our DFT code, r²SCAN DFPT Γ-point phonons, permittivity and Born charges with their ground state (60 atoms, 24 k-points, further k-points of its own for the field's response): 12 min on 16 vCPUs (AMD EPYC).", "pydefect, finite-size charge corrections, 16 runs: 2 to 4 s each on 4 vCPUs (AMD EPYC), summing to 44 s.", "Our DFT code, r²SCAN single point, 5 runs (120 atoms, 1 k-point): from 47 s to 2.0 min (both of those: charged cell) on 4 vCPUs (Intel Xeon), summing to 6.4 min.", "Our DFT code, r²SCAN single point with band energies (60 atoms, 36 k-points, bands at 12 k-points): 2.2 min on 4 vCPUs (Intel Xeon).", "Its runs, timed or not, include those on the perfect crystal, and any on an element, but not those behind its hull of competing phases."]}}